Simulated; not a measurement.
{"formula": "Cu2MgSnS4", "space_group": "I-42m", "property": "point defect", "of": {"defect": "Mg on Sn's site"}, "method": {"name": "HSE06 supercell at one k-point, with the atoms held where r²SCAN left them after a search in PBEsol, and corrected for its size", "program": "VASP 6.6.1, with our DFT code for the band gap and the permittivities, and pydefect 0.10.1 for the correction"}, "notes": ["Charges from 0 to −2 were calculated, in a supercell of 48 atoms whose images lie 10.3 Å apart. There, at one mean-value k-point, away from Γ, VASP relaxed nine defect structures with PBEsol, and then, with r²SCAN, the best at each charge that the defect held. A relaxation stops, often at its first step in the second functional, once it is predicted to gain under 4 meV more in the first or 8 meV in the second, and that gain is counted. One that runs out of steps may have up to 50 meV left. The size correction (after Kumagai and Oba) uses a static permittivity of 9.9 to 10.2 by axis.", "This Mg has no valence electron left to give once the defect's charge is −2, so at 0 the further holes are on the host's atoms. Only the nearest neighbours are listed, so longer bonds may be left out.", "The remaining notes are on the crystal's structure and ground state.", "r²SCAN puts Cu's and Ag's filled d levels too high, so such a compound's gap is typically 0.6 to 1.1 eV too narrow, and can close."], "caution": "Some of these results are doubtful; see the notes after them.", "values": {"host_band_gap_eV": 1.48, "stable_charges": [0, -1, -2], "further_charges_may_be_stable": true, "transition_levels": [{"charges": "0/-1", "above_valence_band_eV": null, "below_conduction_band_eV": null}, {"charges": "-1/-2", "above_valence_band_eV": null, "below_conduction_band_eV": null}]}, "structure": {"cell": {"a": 5.523, "c": 10.813}, "sites": [["Cu", "4d", 0, 0.5, 0.25], ["Mg", "2a", 0, 0, 0], ["Sn", "2b", 0, 0, 0.5], ["S", "8i", 0.2484, 0.2484, 0.3641]], "relaxed_in": "r²SCAN", "starting_structure": "a calculated one, made by putting other elements into a structure from the Materials Project or the Crystallography Open Database and relaxing it with the learned potential PET-OMat"}, "ground_state": {"method": "r²SCAN", "program": "our DFT code", "energy_above_hull_meV_per_atom": 19, "magnetic_order": "none"}, "notes_on_the_results": {"notes": ["VASP then ran HSE06 on three of the defect's structures and on the perfect cell, with the atoms held. Those are the states that were stable in r²SCAN or might become so, and the hybrid hasn't tested any other charge. The valence-band top is the perfect cell's highest level, moved by r²SCAN's step from its k-point to the true top, and the gap of 1.5 eV is HSE06's by our DFT code. These values leave out spin–orbit coupling, which narrows the ground state's gap by 0.03 eV.", "A carrier is widely spread in the hybrid. In so small a cell its exchange with itself and the size correction then make its level too deep, so that isn't settled. In our tests such acceptors came out 0.15 to 0.35 eV deeper than measured.", "As the Fermi level rises through the gap, the defect's charge goes from 0 to −1, then −2. (0/−1) isn't settled, and came out 0.26 eV above the valence-band top and 1.22 eV below the conduction-band bottom. (−1/−2) isn't settled, and came out 0.77 eV above the valence-band top and 0.71 eV below the conduction-band bottom. No positive state was found to be stable in the gap.", "Counting from the valence-band top, the study from r²SCAN's energies, in the same gap, has (0/−1) at 0.08 eV; (−1/−2) at 0.53 eV.", "At a charge of −2, it has 4 S at 2.41 Å, where Sn had 4 S at 2.43 Å. At a charge of −1, with one unpaired electron and 58% of the atoms' spin on five Cu and three S, it has 4 S at 2.41 Å, where Sn had 4 S at 2.43 Å. At a charge of 0, it has 4 S at 2.42 Å, where Sn had 4 S at 2.43 Å.", "At a charge of 0 a carrier has a wide orbital, which in so small a cell gains up to 0.13 eV too much by exchange with itself, so it may be bound that much less.", "No run was made at a positive charge, since the search stops where PBEsol shows no level of the defect's own for more holes, so such a state isn't ruled out.", "In r²SCAN another spin lay about as low at a charge of 0. The hybrid wasn't run with that spin, so such a charge may be more stable than it seems here."], "on_the_method": {"known_error": "This sort of defect wasn't checked systematically, but donors' levels deeper than 0.1 eV were 0.3 eV from measured ones on average, and anion vacancies' 0.5 eV."}}, "run_times": {"this_property": ["Our DFT code, HSE06 single point with band energies (8 atoms, 5×5×5 k-mesh, bands at 1 k-point): 47 s on 16 vCPUs (AMD EPYC).", "Our DFT code, r²SCAN single point with band energies (8 atoms, 147 k-points, bands at 4 k-points): 9 s on 4 vCPUs (AMD EPYC).", "Our DFT code, r²SCAN DFPT Γ-point phonons, permittivity and Born charges with their ground state (8 atoms, 245 k-points, 980-point k-mesh for the density and further k-points of its own for the field's response): 80 s on 16 vCPUs (AMD EPYC).", "pydefect, finite-size charge corrections, 10 runs: 2 to 4 s each on 4 vCPUs (Intel Xeon), summing to 23 s.", "Its runs, timed or not, include those on the perfect crystal, and the semilocal search for the defect's structures."]}}